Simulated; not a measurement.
{"formula": "InAlSb2", "space_group": "R3m", "property": "point defect", "of": {"defect": "Mg on In's site"}, "method": {"name": "DD-RSH-CAM supercell at one k-point, with the atoms held where r²SCAN+rVV10 left them after a search in PBEsol, and corrected for its size", "program": "VASP 6.6.1, with our DFT code for the band gap and the permittivities, and pydefect 0.10.1 for the correction", "known_error": "Four deep acceptors' levels were 0.4 to 1.2 eV deeper than measured."}, "notes": ["Charges from +1 to −1 were calculated, in a supercell of 48 atoms whose images lie 11.9 Å apart. There, at one mean-value k-point, away from Γ, VASP relaxed eight defect structures with PBEsol, and then, with r²SCAN+rVV10, the best at each charge that the defect held. A relaxation stops, often at its first step in the second functional, once it is predicted to gain under 4 meV more in the first or 8 meV in the second, and that gain is counted. One that runs out of steps may have up to 50 meV left. The size correction (after Kumagai and Oba) uses a static permittivity of 13.6 to 13.7 by axis.", "Only the nearest neighbours are listed, so longer bonds may be left out.", "A shallow level's depth isn't the hybrid's own, since the model takes its mass and permittivity from the study in r²SCAN.", "The remaining notes are on the crystal's structure and ground state.", "Without spin–orbit coupling, a narrow gap in r²SCAN+rVV10 of a compound of Sb, Te, Hg or Tl can be too wide as well as too narrow.", "With spin–orbit coupling a gap in r²SCAN+rVV10 is usually too narrow, so it needn't be nearer the real one than the gap without."], "caution": "Some of these results are doubtful; see the notes after them.", "values": {"host_band_gap_eV": 1.23, "stable_charges": [0, -1], "transition_levels": [{"charges": "0/-1", "above_valence_band_eV": 0.03, "below_conduction_band_eV": 1.2, "kind": "shallow acceptor"}]}, "structure": {"cell": {"a": 4.48, "c": 21.959}, "sites": [["In", "3a", 0, 0, 0], ["Al", "3a", 0, 0, 0.4989], ["Sb", "3a", 0, 0, 0.1285], ["Sb", "3a", 0, 0, 0.6199]], "relaxed_in": "r²SCAN+rVV10", "starting_structure": "a calculated one from the Alexandria database"}, "ground_state": {"method": "r²SCAN+rVV10", "program": "our DFT code", "energy_above_hull_meV_per_atom": 15, "magnetic_order": "none"}, "notes_on_the_results": {"notes": ["VASP then ran DD-RSH-CAM on two of the defect's structures and on the perfect cell, with the atoms held. Those are the states that were stable in r²SCAN or might become so, and the hybrid hasn't tested any other charge. The valence-band top is the perfect cell's highest level, moved by r²SCAN's step from its k-point to the true top, and the gap of 1.2 eV is DD-RSH-CAM's by our DFT code. These values leave out spin–orbit coupling, which narrows the ground state's gap by 0.22 eV. DD-RSH-CAM's share of exact exchange falls from 100% at short range to 8% at long range, which is the inverse of the crystal's electronic permittivity, and is half way between at 0.4 Å.", "As the Fermi level rises through the gap, the defect's charge goes from 0 to −1. (0/−1) is shallow: no deeper state of its hole was found, and a hydrogen-like model with a calculated band mass of 0.38 free-electron masses binds it by roughly 0.027 eV. No positive state was found to be stable in the gap.", "Counting from the valence-band top, the study from r²SCAN+rVV10's energies, in HSE06's gap of 1.2 eV, has (0/−1) shallow, about 0.027 eV from the valence-band top by a hydrogen-like model.", "At a charge of −1, it has 4 Sb at 2.73 to 2.76 Å, where In had 4 Sb at 2.78 to 2.82 Å.", "In DD-RSH-CAM some of the charge is in a band at a charge of 0, so that state is left out.", "These further numbers aren't settled. A state at a charge of 0 isn't counted, since some of the charge is in a band. If it is counted, then by DD-RSH-CAM's own states, at 0 and −1, (0/−1) lies 0.12 eV above the valence-band top. The energy of so spread a hole depends on the cell. At its one k-point, the perfect crystal's highest filled level lies 0.19 eV below the valence-band top, and the hole gains up to 0.14 eV by exchange with itself.", "The remaining notes are on the crystal's structure and ground state.", "The crystal lies 15 meV per atom above another structure of this formula, one from Alexandria in space group I-42d."]}, "run_times": {"this_property": ["Our DFT code, r²SCAN DFPT permittivity and Born charges with their ground state (4 atoms, 196 k-points, 9×9×9 k-mesh for the density and further k-points of its own for the field's response): 1.9 min on 4 vCPUs (AMD EPYC).", "Our DFT code, RPA@r²SCAN dielectric matrix at one q-point with its ground state (4 atoms, 4 k-points, 1,142 empty bands, 150 eV screening cutoff): 10 s on 16 vCPUs (AMD EPYC).", "Our DFT code, DD-RSH-CAM single point (4 atoms, 108 k-points): 20 s on 16 vCPUs (AMD EPYC).", "Our DFT code, r²SCAN single point, 2 runs (4 atoms): 4 s (108 k-points) and 7 s (338 k-points) on 4 vCPUs (AMD EPYC).", "Our DFT code, r²SCAN single point with band energies, 3 runs (4 atoms, 196 k-points): from 6 s (bands at 3 k-points) to 10 s (bands at 98 k-points) on 4 vCPUs (AMD EPYC), summing to 25 s.", "Our DFT code, HSE06 single point (4 atoms, 108 k-points): 15 s on 16 vCPUs (AMD EPYC).", "Our DFT code, r²SCAN DFPT Γ-point phonons, permittivity and Born charges with their ground state (4 atoms, 196 k-points, 9×9×9 k-mesh for the density and further k-points of its own for the field's response): 57 s on 16 vCPUs (AMD EPYC).", "pydefect, finite-size charge corrections, 8 runs: 2 s each on 4 vCPUs (Intel Xeon), summing to 16 s.", "Its runs, timed or not, include those on the perfect crystal, and the semilocal search for the defect's structures."]}}